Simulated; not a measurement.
{"material": "amorphous SiO₂/largely crystalline HfO₂ with an oxide layer of Zr", "family": "dipole layers between amorphous silica and largely crystalline hafnia", "design": {"dopant": "Zr", "codopant": null, "share": 50}, "added_cations_1e14_per_cm2": {"Zr": 7.26}, "method": "Learned potentials made this structure. NEP89 quenched the two films, and PET-MAD relaxed them, and then, with every mass set to 25 u, melted the middle of the stack at 5000 K, held it at 3200 K for 4.5 ps, cooled it to 1400 K in 9 ps and then to 100 K, and relaxed it. r²SCAN at 500 eV (PAW, Γ point, dipole correction) then relaxed it for up to 12 steps, towards 0.12 eV/Å. Atoms tagged 0 stayed where the potentials put them, and those tagged 2 moved as one body. The undoped stacks' and crystalline oxides' values were calculated beforehand in the DFT code, with the same PAW files. A threshold shift is the vacuum step of a blank, which is the same stack with a layer of HfO₂, less this stack's.", "check_against_measurements": "This method missed its check: for six elements, differences between mean shifts were 0.32 V off, where 0.25 was allowed and predicting no change gives 0.44. That supports a large change's direction, and not its size. The other quantities are unchecked. No measured shift was compared for Zr.", "limits": "There is no silicon channel, gate metal or fixed charge, and the layer was put at the interface by hand. The potentials have no explicit long-range electrostatics. PET-MAD's energies favour large dipoles more than r²SCAN's do, so it probably exaggerates differences between layers. The slab's free faces can set its gap. The melt's height is fixed by an assumed volume for each oxide, which the added thickness mostly repeats.", "note": "This is one small glass. Its step scatters from glass to glass by 0.6 to 1.2 V, depending on the layer, so only the mean of many is a prediction. A state's shares are as the DFT code divides it among the atoms, and another division would give other shares.", "zero_of_the_shifts": "The blank only adds HfO₂ to HfO₂, which should shift nothing, yet its vacuum step lies 0.26 ± 0.05 V from that of the stack with no layer, for an unknown cause. So the zero of these shifts is unsure by about that much, and those from the blank were mostly more negative than the measured ones. This layer's mean shift is negative from the blank and positive from the stack with no layer, so the calculation doesn't show which way it moves a threshold.", "threshold_shift_of_all_cells_V": {"mean": -0.075, "standard_error": 0.065, "cells": 125, "mean_from_the_stack_with_no_layer": 0.199}, "r2SCAN": {"vacuum_step_hafnia_less_silica_eV": -1.645, "slab_gap_eV": 4.122, "highest_filled_state_shares": {"Si": 0.01, "O": 0.94, "Hf": 0.03, "Zr": 0.02}, "lowest_empty_state_shares": {"Si": 0.0, "O": 0.37, "Hf": 0.14, "Zr": 0.49}, "threshold_shift_V": -0.447, "largest_force_left_eV_per_angstrom": 0.106, "dopants": {"Zr": {"effective_coordination_number": 4.94, "oxygen_bond_angstrom": 2.065, "share_of_its_oxygens_on_Si": 0.3, "share_of_its_oxygens_on_Hf": 0.7}}, "Si_O_Si_bridges": 43, "oxygens_on_one_Si": 10, "O_O_bonds": 0}, "structure_from_the_learned_potentials": {"cell_angstrom": [10.5, 10.5, 29.0], "elements": "Si O Si Si Si O O O O Si O O Si O O O O O Si O O Si O O Si Si O Si O Si O O O O Si O O Si O Si O O O Si Si O Si Si Si O Si O O O Si O O O O O O O O Si O O O O O Si O O O Hf Hf Hf Hf Hf Hf O Hf O Hf O O O O O Hf Hf O O O O Hf O O O Hf O O O O O Hf O O O O Hf Hf Hf Hf O O O O O O O O Hf O Hf O O O Hf O O O O Hf O O O O Hf O Hf O O Hf O O O O Zr Zr O O O O O O Zr O Zr O Zr Zr O O O Zr Zr O O", "tags": "111101100011101111100011001001100010010001111001001111000110010000110111121221211111212122211222211112121211212212112211112112211122112222221222111111111111111111111111", "positions_angstrom": [[9.114, 7.295, 12.21], [8.291, 7.735, 13.588], [6.054, 9.238, 11.032], [2.162, 7.046, 9.483], [8.864, 7.868, 6.415], [9.686, 0.673, 12.389], [1.211, 5.752, 9.852], [5.533, 2.681, 6.753], [7.373, 4.471, 6.113], [2.384, 2.802, 8.968], [3.988, 7.782, 14.854], [9.424, 4.219, 10.296], [5.051, 4.962, 11.839], [10.433, 10.126, 8.643], [4.744, 9.994, 10.442], [8.86, 1.298, 9.882], [8.868, 7.773, 10.677], [3.211, 1.642, 9.746], [7.788, 7.443, 9.457], [9.747, 3.645, 5.464], [7.304, 3.575, 8.557], [9.928, 2.061, 5.844], [5.388, 6.252, 12.674], [0.073, 7.968, 12.649], [4.35, 5.27, 8.873], [6.373, 3.944, 7.263], [2.16, 7.944, 10.845], [0.784, 9.171, 7.631], [3.167, 4.187, 8.753], [2.199, 4.788, 12.872], [0.897, 4.315, 12.035], [6.188, 0.344, 5.734], [8.029, 0.079, 7.579], [1.421, 7.861, 8.317], [0.515, 4.404, 10.48], [2.064, 2.247, 7.505], [4.922, 0.519, 8.086], [5.938, 2.239, 12.121], [10.311, 8.581, 6.494], [8.949, 4.845, 6.245], [3.718, 6.763, 8.952], [1.92, 5.577, 16.833], [5.755, 8.873, 12.551], [8.466, 4.575, 9.072], [4.641, 0.897, 9.668], [1.906, 10.106, 6.948], [2.13, 1.106, 6.372], [8.43, 0.808, 11.384], [5.07, 1.144, 6.586], [5.334, 5.141, 7.604], [2.842, 8.892, 14.826], [2.268, 9.018, 13.296], [5.624, 1.875, 10.552], [7.627, 5.863, 9.492], [7.746, 10.481, 5.973], [3.649, 1.097, 5.788], [9.071, 6.394, 5.74], [5.165, 5.054, 10.233], [6.117, 3.831, 12.304], [9.815, 1.931, 7.473], [0.899, 1.515, 5.373], [4.854, 1.692, 13.208], [9.45, 4.824, 7.802], [9.256, 0.728, 8.412], [8.181, 7.773, 7.9], [7.981, 8.925, 5.534], [3.541, 4.384, 12.082], [7.5, 1.769, 12.386], [8.751, 1.072, 5.256], [1.711, 7.818, 12.384], [6.39, 8.082, 9.93], [1.054, 3.069, 9.772], [6.991, 8.987, 18.016], [7.104, 9.113, 23.314], [7.036, 0.001, 16.28], [8.854, 6.529, 22.216], [5.351, 1.277, 22.213], [3.581, 4.827, 19.45], [5.352, 6.527, 22.217], [4.07, 3.675, 17.701], [7.144, 10.197, 19.694], [1.257, 9.352, 18.368], [5.217, 2.182, 18.3], [2.139, 4.034, 14.275], [1.851, 10.408, 23.684], [10.2, 3.857, 17.546], [0.107, 5.12, 21.736], [2.258, 6.504, 19.726], [0.103, 9.116, 23.315], [1.852, 6.527, 22.22], [0.099, 10.37, 21.731], [8.341, 10.183, 14.658], [5.35, 3.679, 19.86], [3.6, 10.365, 21.729], [0.103, 3.864, 23.317], [7.104, 2.39, 21.925], [1.85, 2.714, 23.741], [5.378, 6.274, 20.089], [0.86, 4.292, 15.858], [9.216, 8.482, 16.622], [8.74, 6.241, 20.08], [8.854, 7.965, 23.742], [7.088, 1.055, 18.196], [5.352, 10.406, 23.686], [8.87, 2.335, 18.045], [0.104, 7.646, 21.925], [3.155, 10.436, 15.322], [6.818, 5.825, 15.196], [8.85, 10.406, 23.69], [3.586, 10.179, 19.597], [8.854, 1.278, 22.215], [3.603, 9.113, 23.314], [0.089, 10.421, 19.618], [1.852, 7.967, 23.744], [1.868, 0.718, 20.182], [3.487, 0.907, 18.025], [7.104, 10.363, 21.73], [3.602, 7.64, 21.928], [5.25, 0.999, 20.015], [8.422, 1.694, 16.148], [0.04, 6.629, 18.313], [5.569, 4.889, 16.604], [0.102, 2.398, 21.922], [1.695, 0.444, 16.762], [7.048, 6.281, 18.064], [7.104, 7.64, 21.926], [8.85, 5.156, 23.687], [0.062, 4.875, 19.436], [8.85, 1.09, 20.02], [6.183, 8.934, 15.574], [5.353, 2.714, 23.739], [3.599, 5.113, 21.734], [7.053, 4.847, 19.638], [1.966, 2.283, 16.06], [7.1, 5.114, 21.731], [3.602, 2.391, 21.926], [5.35, 5.155, 23.689], [3.601, 3.862, 23.317], [8.854, 2.714, 23.743], [1.85, 1.279, 22.211], [8.964, 9.052, 19.661], [5.353, 7.965, 23.74], [7.103, 3.862, 23.315], [1.852, 5.157, 23.696], [4.84, 3.834, 15.148], [9.616, 3.466, 14.547], [1.565, 8.478, 15.824], [5.881, 7.64, 14.081], [5.419, 7.669, 18.562], [3.646, 8.617, 18.22], [6.799, 3.663, 17.71], [1.798, 3.948, 19.637], [4.314, 6.146, 17.691], [5.402, 9.049, 20.034], [5.464, 1.34, 16.205], [9.869, 8.763, 14.881], [8.788, 3.739, 19.61], [2.006, 7.309, 17.814], [9.022, 5.702, 12.39], [8.62, 5.238, 14.282], [8.735, 7.53, 18.359], [0.009, 1.117, 17.956], [10.124, 5.976, 15.218], [2.129, 6.401, 13.007], [9.415, 1.399, 14.314], [3.99, 2.103, 14.988], [7.445, 10.08, 11.055], [0.294, 0.182, 15.155]]}, "structure_after_r2SCAN": {"cell_angstrom": [10.5, 10.5, 29.0], "elements": "Si O Si Si Si O O O O Si O O Si O O O O O Si O O Si O O Si Si O Si O Si O O O O Si O O Si O Si O O O Si Si O Si Si Si O Si O O O Si O O O O O O O O Si O O O O O Si O O O Hf Hf Hf Hf Hf Hf O Hf O Hf O O O O O Hf Hf O O O O Hf O O O Hf O O O O O Hf O O O O Hf Hf Hf Hf O O O O O O O O Hf O Hf O O O Hf O O O O Hf O O O O Hf O Hf O O Hf O O O O Zr Zr O O O O O O Zr O Zr O Zr Zr O O O Zr Zr O O", "tags": "111101100011101111100011001001100010010001111001001111000110010000110111121221211111212122211222211112121211212212112211112112211122112222221222111111111111111111111111", "positions_angstrom": [[9.179, 7.355, 12.118], [8.35, 7.795, 13.473], [6.051, 9.25, 10.98], [2.164, 7.03, 9.456], [8.864, 7.868, 6.415], [9.702, 0.611, 12.297], [1.186, 5.757, 9.832], [5.533, 2.681, 6.753], [7.373, 4.471, 6.113], [2.384, 2.802, 8.968], [4.061, 7.807, 14.779], [9.422, 4.169, 10.293], [5.109, 4.982, 11.776], [10.433, 10.126, 8.643], [4.728, 10.0, 10.425], [8.86, 1.339, 9.852], [8.913, 7.848, 10.602], [3.219, 1.655, 9.752], [7.798, 7.447, 9.442], [9.747, 3.645, 5.464], [7.304, 3.575, 8.557], [9.928, 2.061, 5.844], [5.42, 6.28, 12.604], [0.146, 7.989, 12.58], [4.35, 5.27, 8.873], [6.373, 3.944, 7.263], [2.212, 7.937, 10.798], [0.784, 9.171, 7.631], [3.167, 4.187, 8.753], [2.27, 4.794, 12.79], [0.939, 4.317, 12.008], [6.188, 0.344, 5.734], [8.029, 0.079, 7.579], [1.421, 7.861, 8.317], [0.508, 4.401, 10.463], [2.064, 2.247, 7.505], [4.922, 0.519, 8.086], [5.976, 2.259, 12.046], [10.311, 8.581, 6.494], [8.949, 4.845, 6.245], [3.718, 6.763, 8.952], [1.988, 5.588, 16.686], [5.786, 8.912, 12.51], [8.472, 4.564, 9.074], [4.642, 0.906, 9.654], [1.906, 10.106, 6.948], [2.13, 1.106, 6.372], [8.435, 0.799, 11.324], [5.07, 1.144, 6.586], [5.334, 5.141, 7.604], [2.932, 8.934, 14.714], [2.37, 9.036, 13.184], [5.664, 1.886, 10.485], [7.674, 5.868, 9.524], [7.746, 10.481, 5.973], [3.649, 1.097, 5.788], [9.071, 6.394, 5.74], [5.239, 5.066, 10.179], [6.177, 3.849, 12.229], [9.815, 1.931, 7.473], [0.899, 1.515, 5.373], [4.867, 1.723, 13.098], [9.45, 4.824, 7.802], [9.256, 0.728, 8.412], [8.181, 7.773, 7.9], [7.981, 8.925, 5.534], [3.586, 4.418, 11.955], [7.532, 1.771, 12.334], [8.751, 1.072, 5.256], [1.78, 7.819, 12.328], [6.389, 8.061, 9.921], [1.054, 3.068, 9.765], [7.093, 9.018, 17.843], [7.18, 9.141, 23.105], [7.066, 0.058, 16.112], [8.93, 6.557, 22.006], [5.427, 1.306, 22.003], [3.643, 4.857, 19.243], [5.427, 6.555, 22.007], [4.139, 3.697, 17.486], [7.218, 10.225, 19.497], [1.314, 9.379, 18.185], [5.284, 2.207, 18.101], [2.286, 4.006, 14.176], [1.926, 10.436, 23.474], [10.285, 3.877, 17.385], [0.182, 5.149, 21.527], [2.29, 6.519, 19.556], [0.179, 9.144, 23.106], [1.927, 6.556, 22.01], [0.175, 10.398, 21.522], [8.376, 10.221, 14.535], [5.414, 3.723, 19.653], [3.676, 10.393, 21.519], [0.179, 3.892, 23.108], [7.179, 2.418, 21.716], [1.926, 2.742, 23.531], [5.453, 6.319, 19.889], [0.936, 4.298, 15.72], [9.324, 8.504, 16.46], [8.805, 6.277, 19.88], [8.93, 7.993, 23.533], [7.15, 1.092, 18.011], [5.427, 10.434, 23.476], [8.932, 2.375, 17.883], [0.179, 7.674, 21.716], [3.215, 10.484, 15.189], [6.918, 5.868, 15.054], [8.926, 10.435, 23.48], [3.66, 10.218, 19.409], [8.929, 1.306, 22.005], [3.679, 9.142, 23.104], [0.152, 10.449, 19.421], [1.928, 7.996, 23.534], [1.94, 0.753, 19.97], [3.57, 0.931, 17.838], [7.18, 10.392, 21.52], [3.677, 7.668, 21.718], [5.325, 1.035, 19.82], [8.472, 1.752, 15.984], [0.109, 6.667, 18.129], [5.647, 4.927, 16.429], [0.178, 2.426, 21.713], [1.748, 0.474, 16.61], [7.12, 6.318, 17.867], [7.179, 7.668, 21.716], [8.925, 5.184, 23.477], [0.154, 4.917, 19.247], [8.919, 1.131, 19.818], [6.217, 8.95, 15.506], [5.428, 2.742, 23.53], [3.674, 5.141, 21.524], [7.122, 4.886, 19.438], [2.001, 2.318, 15.947], [7.176, 5.142, 21.522], [3.677, 2.419, 21.716], [5.426, 5.183, 23.48], [3.677, 3.89, 23.107], [8.93, 2.743, 23.533], [1.925, 1.308, 22.002], [9.042, 9.088, 19.484], [5.428, 7.993, 23.53], [7.178, 3.89, 23.105], [1.928, 5.185, 23.486], [4.956, 3.894, 14.95], [9.709, 3.484, 14.404], [1.64, 8.512, 15.678], [5.955, 7.662, 14.004], [5.489, 7.712, 18.357], [3.701, 8.638, 18.059], [6.879, 3.701, 17.52], [1.874, 3.962, 19.423], [4.383, 6.174, 17.514], [5.481, 9.081, 19.832], [5.514, 1.409, 16.029], [9.932, 8.828, 14.722], [8.858, 3.783, 19.429], [2.064, 7.344, 17.625], [9.105, 5.761, 12.271], [8.7, 5.245, 14.142], [8.801, 7.564, 18.18], [0.056, 1.136, 17.762], [10.211, 5.972, 15.064], [2.176, 6.402, 12.969], [9.463, 1.436, 14.175], [3.999, 2.211, 14.857], [7.433, 10.102, 10.961], [0.356, 0.226, 14.994]]}, "run_times": ["melt and quench of 2 cells with the learned potential PET-MAD, 64 runs (168 atoms): 2,068 to 5,684 s each on 4 vCPUs (AMD EPYC, Intel Xeon).", "r²SCAN relaxation, 127 runs (168 atoms): 86 to 1,013 s each on 16 vCPUs (AMD EPYC, Intel Xeon).", "HSE06 single point, 4 runs (168 atoms): 453 to 601 s each on 16 vCPUs (AMD EPYC)."]}